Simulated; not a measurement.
{"formula": "Ba2Zn3As2O2", "space_group": "I4/mmm", "property": "relaxed structure and formation energy", "method": {"name": "r²SCAN", "program": "dft", "known_error": "On compounds other than oxides and halides in our tests, it missed measured formation enthalpies by 0.06 eV per atom and volumes by 1.6% on average. Its competing phases and elements may have used any of our builds. Put on one zero, their energies agreed within 0.13 meV per atom in nine of ten, but about one magnetic run in fifty ended in another state."}, "notes": ["A learned potential took the relaxation's first steps, and DFT finished it. No distortion of lower symmetry was looked for, except any that an order of spins or orbitals brings, so the crystal may be unstable against one.", "The hull is built from a list of measured and predicted phases of these elements, in the same method. Most of those were relaxed by a learned potential and then loosely by DFT, which in a few left the potential's cell as it was.", "A label such as Zn1 counts that element's sites, in the structure's order.", "The formation energy is relative to bcc Ba, hcp Zn, black As (not its usual form) and O₂ molecules.", "Our list of phases has no other structure of this formula, so none was compared.", "The gap of an oxide of Zn, Cd, In or tetravalent Sn in r²SCAN is often half the real one."], "caution": "Some of these results are doubtful; see the notes after them.", "structure": {"cell": {"a": 4.168, "c": 19.912}, "sites": [["Ba", "4e", 0, 0, 0.4113], ["Zn", "2a", 0, 0, 0], ["Zn", "4d", 0, 0.5, 0.25], ["As", "4e", 0, 0, 0.1752], ["O", "4c", 0, 0.5, 0]], "relaxed_in": "r²SCAN", "before_relaxation": {"source": "a calculated one from the Materials Project", "space_group": "I4/mmm", "cell": {"a": 4.224, "c": 20.143}, "sites": [["Ba", "4e", 0, 0, 0.411], ["Zn", "2a", 0, 0, 0], ["Zn", "4d", 0, 0.5, 0.25], ["As", "4e", 0, 0, 0.1749], ["O", "4c", 0, 0.5, 0]]}}, "values": {"formation_energy_eV_per_atom": -1.467, "energy_above_hull_meV_per_atom": 6, "cohesive_energy_eV_per_atom": 3.68, "band_gap_eV": 0.65, "gap_is_direct": false, "least_direct_gap_eV": 0.69, "density_g_per_cm3": 6.27, "volume_Å3_per_atom": 19.22, "magnetic_order": "none", "dimensions_of_bonding": 3, "is_polar": false, "nearest_neighbours_Å": {"Zn–O": 2.08, "Zn–As": 2.56, "Ba–O": 2.73}, "neighbours": {"Ba": "4 O at 2.73 Å and 4 As at 3.41 Å [BaO₄As₄ square antiprism]", "Zn1": "4 O at 2.08 Å [ZnO₄ square]", "Zn2": "4 As at 2.56 Å and 4 Zn at 2.95 Å [ZnAs₄ tetrahedron]", "As": "4 Zn at 2.56 Å and 4 Ba at 3.41 Å", "O": "2 Zn at 2.08 Å (180° apart) and 4 Ba at 2.73 Å"}, "shortest_distances_of_other_pairs_Å": {"Ba–Zn": 3.44, "Ba–Ba": 3.53}, "lowest_mixture_of_other_formulas": [{"formula": "BaZn2As2", "space_group": "Pnma", "share_of_atoms": 0.556, "formation_energy_eV_per_atom": -0.84, "structure_is_from": "the Materials Project"}, {"formula": "BaZnO2", "space_group": "P3_121", "share_of_atoms": 0.444, "formation_energy_eV_per_atom": -2.263, "structure_is_from": "the Materials Project"}], "energy_above_that_mixture_meV_per_atom": 6}, "notes_on_the_results": {"notes": ["With a gap as narrow as this crystal's, r²SCAN can put the wrong valley lowest, as it does in Ge.", "Through its 4 As and 4 O, Ba shares faces with 5 Ba, edges with 8 Zn, and corners with 8 Ba and 8 Zn. Through its 4 O, Zn1 shares edges with 8 Ba, and corners with 4 Zn (Zn–O–Zn 180°). Through its 4 As, Zn2 shares edges with 4 Ba and 4 Zn, and corners with 8 Ba and 4 Zn (Zn–As–Zn 109°).", "The relaxed crystal is itself among the listed phases, one from the Materials Project, and the Materials Project or the COD lists a sample in its space group.", "No moments survive from a start with parallel spins.", "The band gap is indirect, from Γ to the zone-boundary point k = (0, 0, 1). The least direct gap lies at Γ. Here k is in the reciprocal axes of the conventional cell."]}, "run_times": {"relaxation_and_ground_state": ["r²SCAN single point, 3 runs (9 atoms): from 8 s (64 k-points, spin-polarised) to 12 s (392 k-points) on 4 vCPUs (AMD EPYC), summing to 28 s.", "r²SCAN relaxation (9 atoms, 100 k-points, 5 steps): 12 s on 4 vCPUs (AMD EPYC).", "r²SCAN single point with band energies, 2 runs (9 atoms, 128 k-points): 7 s (bands at 12 k-points) and 21 s (bands at 93 k-points) on 4 vCPUs (AMD EPYC).", "Together these used 4.5 vCPU-minutes."]}}